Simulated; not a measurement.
{"formula": "Ca2Au15Sn2", "space_group": "R-3m", "property": "Mössbauer parameters", "of": {"nucleus": "197Au"}, "method": {"name": "r²SCAN", "program": "dft", "known_error": "Those of linear gold(I) were 11 to 38% too small, and those of square-planar gold(III) up to 1.9 mm/s off, most of all where the measured one is near zero."}, "notes": ["Spin–orbit coupling is left out, which can move the gradients at and beside Au and Sn. In our tests it moved some heavy elements' by next to nothing, and Bi's in Bi₂Se₃ by over half."], "values": {"sites": {"Au1": {"isomer_shift_mm_per_s": null, "quadrupole_splitting_mm_per_s": -1.82, "Vzz_1e21_V_per_m2": -16.9, "asymmetry": 0.32, "Vzz_axis": "at right angles to c"}, "Au2": {"isomer_shift_mm_per_s": null, "quadrupole_splitting_mm_per_s": -2.5, "Vzz_1e21_V_per_m2": -22.9, "asymmetry": 0.42, "Vzz_axis": "at 32° to its shortest bond (to Au)"}, "Au3": {"isomer_shift_mm_per_s": null, "quadrupole_splitting_mm_per_s": -2.03, "Vzz_1e21_V_per_m2": -18.2, "asymmetry": 0.57, "Vzz_axis": "at right angles to c"}}}, "structure": {"cell": {"a": 9.775, "c": 13.93}, "sites": [["Ca", "6c", 0, 0, 0.3561], ["Au", "9d", 0.5, 0, 0.5], ["Au", "18f", 0.3409, 0, 0], ["Au", "18h", 0.1627, 0.8373, 0.5029], ["Sn", "6c", 0, 0, 0.1025]], "relaxed_in": "r²SCAN", "starting_structure": "a calculated one from the Alexandria database"}, "ground_state": {"method": "r²SCAN", "program": "dft", "energy_above_hull_meV_per_atom": 35, "magnetic_order": "none"}, "notes_on_the_results": {"notes": ["The parameters are for atoms at rest. Velocities are for the γ ray of 77.3 keV. The splitting has the sign of eQVzz, for the ground level's tabulated quadrupole moment Q of +547 mb (Stone, IAEA, INDC(NDS)-0833, 2021). A site's number counts its element's sites in the structure's order.", "At Au1 the isomer shift comes out as +0.26 mm/s.", "At Au2 the isomer shift comes out as +1.23 mm/s.", "At Au3 the isomer shift comes out as +0.63 mm/s.", "By Löwdin's projections in the DFT code, Au1's d orbitals hold 9.72 electrons, and dxy + dx²−y² − (dxz + dyz)/2 − dz² is 0.00, with z along the axis of Vzz; Au2's d orbitals hold 9.77 electrons, and dxy + dx²−y² − (dxz + dyz)/2 − dz² is +0.04, with z along the axis of Vzz; Au3's d orbitals hold 9.72 electrons, and dxy + dx²−y² − (dxz + dyz)/2 − dz² is +0.02, with z along the axis of Vzz. These counts move charge from anions to cations, so they compare only between sites with like neighbours, and to about 0.03 electron. A positive imbalance makes Vzz more positive, but uneven p orbitals, which aren't counted, often outweigh it.", "The isomer shift is against a source in Pt, from the density at the nucleus by a straight line that is fitted to the measured shifts of 12 sites. It misses those by nearly a fifth of their range, so the shift isn't given as a value."]}, "run_times": {"this_property": ["r²SCAN single point with electric field gradients (19 atoms, 9×9×9 k-mesh): 2.5 min on 16 vCPUs (Intel Xeon).", "r²SCAN single point with electric field gradients on a coarser k-mesh as a check (19 atoms, 256 k-points): 90 s on 4 vCPUs (Intel Xeon).", "r²SCAN single point (19 atoms, 256 k-points): 40 s on 16 vCPUs (Intel Xeon).", "Together these used 57 vCPU-minutes."]}}